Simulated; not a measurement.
{"formula": "Na2BiMoF8", "space_group": "P2/m", "property": "orbital make-up of the electronic states", "method": {"name": "r²SCAN+U (U = 2.7 eV on Mo), with Löwdin's projections of the states", "program": "our DFT code", "known_error": "In our tests on eleven compounds of Cr to Ni, VASP's U, which acts on other orbitals than our DFT code's, gave the d states 1 to 9 points more of the valence edge, in one made the lowest empty state another band's, and moved the d states' centre up by up to 0.4 eV and the anion's p down by up to 0.6 in the five where those were compared, while another choice of orbitals often changes a share by 10 to 60% of itself."}, "notes": ["Our DFT code projects the states on free atoms' orbitals, made orthogonal by Löwdin's method, and our own script averages over energy, so counts and shares are approximate.", "A shell's centre is the mean energy of the middle 80% of its filled states, over all its element's atoms, and its marks are the means around their 10% and 90% points. Its count includes its share of the bonds, so a formally empty shell has one too.", "What a shell has below the lowest energy that is counted, as in the 2s bands of N, O and F, is left out, so its count can be short.", "Energies are from the valence-band top, and states are counted down to −12 eV, or −17 for Bi 6s. A shell may have gaps between its marks, so its centre is a mean and needn't be a level. Weight in a distant band can pull a mark far out, and the centre too.", "The U lowers the filled states of the shell that it acts on and raises the empty ones, so these figures depend on its size.", "The shares of the highest filled and the lowest empty state are means over any states that are degenerate with them. Those within 0.3 eV can differ, since a flatter band nearby can outweigh that state.", "The rest of the states lies in shells that aren't named, such as most elements' outer s, or in no orbital, as between the atoms. Most metals' empty p shells aren't projected on, so their neighbours' counts and shares take in part of that weight.", "These states are calculated without spin–orbit coupling, which would split Bi 6p.", "The remaining notes are on the crystal's structure and ground state.", "The gap in r²SCAN+U may be too narrow, but a U on Mo or W can also open a gap in a crystal that is really a metal.", "r²SCAN+U can choose the wrong magnetic order, or give one to a crystal that really has none."], "values": {"filled_shells": {"Bi 6s": {"electrons_per_atom": 1.9, "centre_eV": -9.04, "lower_mark_eV": -10.8, "upper_mark_eV": -2.2}, "Bi 6p": {"electrons_per_atom": 0.9, "centre_eV": -5.75, "lower_mark_eV": -6.3, "upper_mark_eV": -4.4}, "Mo 4d": {"electrons_per_atom": 3.8, "centre_eV": -2.39, "lower_mark_eV": -6.0, "upper_mark_eV": 0.0}, "F 2p": {"electrons_per_atom": 5.7, "centre_eV": -4.26, "lower_mark_eV": -5.9, "upper_mark_eV": -2.8}}, "shares_within_0.3_eV_of_the_valence_band_top_percent": {"Mo 4d": 70, "F 2p": 26, "the rest": 4}, "shares_within_0.3_eV_of_the_conduction_band_bottom_percent": {"Bi 6p": 65, "Mo 4d": 15, "F 2p": 6, "the rest": 14}, "shares_of_the_highest_filled_state_percent": {"Mo 4d": 68, "F 2p": 27, "the rest": 4}, "shares_of_the_lowest_empty_state_percent": {"Bi 6p": 65, "Mo 4d": 17, "F 2p": 4, "the rest": 14}}, "structure": {"cell": {"a": 4.062, "b": 7.336, "c": 5.44, "beta": 93}, "sites": [["Na", "2i", 0, 0.2647, 0], ["Bi", "1g", 0.5, 0, 0.5], ["Mo", "1h", 0.5, 0.5, 0.5], ["F", "2m", 0.0162, 0, 0.2581], ["F", "2n", 0.0857, 0.5, 0.2684], ["F", "4o", 0.4365, 0.2694, 0.7292]], "relaxed_in": "r²SCAN+U (U = 2.7 eV on Mo)", "starting_structure": "a calculated one from the Alexandria database"}, "ground_state": {"method": "r²SCAN+U", "program": "our DFT code", "energy_above_hull_meV_per_atom": 49, "magnetic_order": "antiferromagnetic"}, "run_times": {"this_property": ["Our DFT code, r²SCAN+U single point with density of states (24 atoms, 80 k-points, 640-point k-mesh for the density of states, spin-polarised): 33 s on 16 vCPUs (AMD EPYC)."]}}